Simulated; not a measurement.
{"reaction": "Ge(NMe2) → Ge + NMe2", "what": "Loss of NMe2 from (dimethylamido)germanium as a radical, in the gas", "ligands": {"NMe2": "dimethylamido"}, "about": "Each species is calculated as one uncharged molecule in vacuum, in its lowest form found, whatever its form in a real solid, liquid or vapour. Molecules are chosen to fill series, and some have never been made.", "series": ["Loss of NMe2 from M(NMe2) as a radical, in the gas", "Loss of X from GeX as a radical, in the gas", "Loss of NMe2 from Ge(NMe2)ₙ as a radical, in the gas"], "method": {"program": "The DFT code, in Gaussian basis sets, with all electrons and scalar relativity (X2C).", "structures": "Shapes, conformers and spins were searched with the learned potential OrbMol-v2. The lowest few of each spin were then relaxed in PBE0-D3(BJ), which also gave the harmonic vibrations. That used x2c-TZVPPall on C and H, and the energies' basis on other atoms.", "energies": "Single points on those structures, each with a search for lower electronic states, in x2c-TZVPPall (quadruple zeta from K on) with added diffuse functions, and with no counterpoise correction. Open shells are unrestricted, and so is a singlet where that lowers it. Each species has the spin that is lowest in ωB97M-V, which is the main method. ωB97M(2) is a double hybrid.", "CCSD(T)": "On restricted Hartree–Fock orbitals, in x2c-TZVPPall, plus MP2's change on going to x2c-QZVPPall with added diffuse functions. Hf to Hg instead have cc-pwCVTZ-PP and cc-pwCVQZ-PP, with core potentials. The valence is correlated, with any shells just under it, and the rest is frozen. It isn't extrapolated to a complete basis.", "thermal_terms": "An ideal gas at 1 bar, of rigid rotors with PBE0-D3(BJ)'s unscaled harmonic vibrations. The entropy of modes under about 100 cm⁻¹ is damped by Grimme's formula. Only one conformer counts, so entropies and free energies of floppy molecules are rough. All the methods share these terms, and the spin–orbit shift.", "charges_and_bond_orders": "Intrinsic charges and spin populations come from the DFT code's own form of intrinsic atomic orbitals, and bond orders are Wiberg–Mayer indices in similar orbitals.", "spin_orbit_coupling": "Only degenerate radicals' first-order lowering is counted, from their PBE0 orbitals, or for a free atom from the DFT code's built-in PBE atom."}, "check_against_measurements": "This reaction counts as unchecked, as the check had too few cases like it. On 36 measured main-group bond enthalpies (nearly all to H, halogens or alkyls, and none of them to Ga or In), ωB97M-V is off by a mean of 10 kJ/mol (3.1%), and passes the marks that were set beforehand.", "check_of_the_search": "Of 139 random reactions that were searched again, with 2.5 times the effort and other random starts, 0 of 263 species and 2 of 32 saddles came out over 4 kJ/mol lower. The largest fall in a barrier was 41 kJ/mol (13%). The reaction enthalpies moved by a mean of 0.1 kJ/mol (0.04%). That leaves out 1 whose repeat hadn't ended.", "products_less_reactants": {"enthalpy_at_298_K_kJ_per_mol": {"ωB97M-V": 300.9, "PBE0-D3(BJ)": 301.0, "r²SCAN-D4": 300.5, "ωB97M(2)": 313.2, "CCSD(T)": 309.0}, "agreement": "The 5 values agree on its sign. They span 13 kJ/mol, or 4% of ωB97M-V's.", "its_parts_kJ_per_mol": {"ωB97M-V electronic energy": 319.6, "spin–orbit shift": -12.1, "PBE0-D3(BJ) zero-point energy": -11.9, "heating to 298 K": 5.3}, "PBE0-D3(BJ)_entropy_at_298_K_J_per_mol_K": 131, "ωB97M-V_Gibbs_energy_at_1_bar_kJ_per_mol": {"298 K": 262, "500 K": 235, "700 K": 208}, "D3(BJ)_dispersion's_part_of_PBE0's_value_kJ_per_mol": 8.2}, "the_broken_bond_in_PBE0-D3(BJ)": {"ligand": "NMe2", "distances_Å": {"Ge–N": 1.818}, "bond_order": 1.25, "relaxed_force_constant_N_per_m": 364, "ligand's_intrinsic_charge_e": -0.18, "ligand's_Bader_charge_e": -0.49, "electronic_energy_to_part_the_unrelaxed_fragments_kJ_per_mol": 320, "their_relaxation_afterwards_kJ_per_mol": {"the rest": 0, "the ligand": -1}}, "ceilings_on_the_rate": {"method": "A rough ceiling, as no path was searched: the equilibrium constant, times the rate at which the two products would rejoin if every collision of hard spheres 5 Å across did so, and at most kT/h. A barrier to rejoining, a change of spin or the need to line up makes the real rate lower, perhaps by powers of ten. It's the forward rate alone, in the high-pressure limit, so a small molecule at a reactor's pressure can be far slower, and a surface far faster. The rates aren't checked against measurements, and an error of 10 kJ/mol changes one 8-fold at 300 °C. The methods share their entropies, whose error can be tenfold too, and isn't in the spread.", "200 °C": {"log10_of_the_rate_per_s": {"ωB97M-V": -16.5, "PBE0-D3(BJ)": -16.5, "r²SCAN-D4": -16.5, "ωB97M(2)": -17.9, "CCSD(T)": -17.4}, "spread_across_methods_in_powers_of_ten": 1.4, "in_ωB97M-V": {"set_by": "the products' parting", "ΔH_kJ_per_mol": 303, "log10_of_the_prefactor_of_exp(−ΔH/RT)_per_s": 17.0}}, "300 °C": {"log10_of_the_rate_per_s": {"ωB97M-V": -10.7, "PBE0-D3(BJ)": -10.7, "r²SCAN-D4": -10.7, "ωB97M(2)": -11.8, "CCSD(T)": -11.5}, "spread_across_methods_in_powers_of_ten": 1.2, "in_ωB97M-V": {"set_by": "the products' parting", "ΔH_kJ_per_mol": 304, "log10_of_the_prefactor_of_exp(−ΔH/RT)_per_s": 17.0}}, "400 °C": {"log10_of_the_rate_per_s": {"ωB97M-V": -6.7, "PBE0-D3(BJ)": -6.7, "r²SCAN-D4": -6.6, "ωB97M(2)": -7.6, "CCSD(T)": -7.3}, "spread_across_methods_in_powers_of_ten": 1.0, "in_ωB97M-V": {"set_by": "the products' parting", "ΔH_kJ_per_mol": 305, "log10_of_the_prefactor_of_exp(−ΔH/RT)_per_s": 17.0}}}, "species": [{"species": "Ge(NMe2)", "name": "(dimethylamido)germanium", "formula": "C2H6GeN", "spin": "doublet", "⟨S²⟩_in_ωB97M-V": 0.754, "spins_tried": ["doublet", "quartet"], "starts_relaxed": {"by the learned potential": 34, "by DFT, until clearly higher": 2}, "in_PBE0-D3(BJ)": {"bonds_to_the_centre": [{"ligand": "NMe2", "count": 1, "distances_Å": {"Ge–N": 1.818}, "bond_order": 1.25, "relaxed_force_constant_N_per_m": 364, "ligand's_intrinsic_charge_e": -0.18}], "centre's_charge_e": {"intrinsic": 0.18, "Bader": 0.49}, "centre's_intrinsic_spin_population": 1.02, "dipole_moment_D": 1.69, "highest_filled_level_eV": -4.5, "orbital_gap_eV": 2.76, "zero_point_energy_kJ_per_mol": 214.7, "entropy_at_298_K_J_per_mol_K": 316, "strongest_harmonic_infrared_bands_[cm⁻¹,km/mol]": [[1000, 90], [1219, 33], [1484, 28], [2997, 167], [3040, 64]], "atoms_Å": "Ge 0.000 0.000 0.000; C 0.654 -2.253 1.674; N 0.909 -0.879 1.307; C 1.965 -0.278 2.090; H 1.551 -2.870 1.538; H -0.145 -2.666 1.058; H 0.357 -2.331 2.727; H 1.714 -0.284 3.159; H 2.124 0.754 1.779; H 2.907 -0.827 1.969"}}, {"species": "Ge", "name": "germanium atom", "formula": "Ge", "spin": "triplet", "⟨S²⟩_in_ωB97M-V": 2.003, "spins_tried": ["singlet", "triplet"], "electronic_energies_of_other_low_spins_over_this_one_kJ_per_mol": {"broken-symmetry singlet (a mixture of spins, with ⟨S²⟩ = 1.01 in ωB97M-V)": {"ωB97M-V": 26.8, "PBE0-D3(BJ)": 28.4, "r²SCAN-D4": 23.5, "ωB97M(2)": 31.8}}, "in_PBE0-D3(BJ)": {"centre's_intrinsic_spin_population": 2.0, "dipole_moment_D": 0.0, "highest_filled_level_eV": -5.38, "orbital_gap_eV": 2.08, "zero_point_energy_kJ_per_mol": 0.0, "entropy_at_298_K_J_per_mol_K": 168, "atoms_Å": "Ge 0.000 0.000 0.000"}}, {"species": "NMe2", "name": "dimethylaminyl radical", "formula": "C2H6N", "smiles": "C[N]C", "spin": "doublet", "⟨S²⟩_in_ωB97M-V": 0.754}], "run_times": ["search over shapes, conformers and spins, with the learned potential OrbMol-v2, 2 runs (9 to 10 atoms): 11 to 34 s each on 4 vCPUs (AMD EPYC).", "PBE0-D3(BJ) relaxations and vibrations, in the DFT code, 3 runs (1 to 10 atoms): 16 to 190 s each on 4 vCPUs (AMD EPYC).", "single points in four functionals, with PBE0's charges and bond orders, in the DFT code, 4 runs (1 to 10 atoms): 8 to 85 s each on 4 vCPUs (AMD EPYC).", "CCSD(T) in a triple-zeta basis, and MP2 in a quadruple-zeta one, in the DFT code, 2 runs (9 to 10 atoms): 28 to 176 s each on 8 vCPUs (AMD EPYC).", "CCSD(T) in a triple-zeta basis, and MP2 in a quadruple-zeta one, in the DFT code (1 atoms): 9 s on 4 vCPUs (AMD EPYC).", "PBE0-D3(BJ) single points of the two unrelaxed fragments, in the DFT code (1 atoms): 7 s on 4 vCPUs (AMD EPYC)."]}